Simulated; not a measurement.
{"formula": "Ni15Al4Sn", "space_group": "P4/mmm", "property": "Mössbauer parameters", "of": {"nucleus": "119Sn"}, "method": {"name": "r²SCAN", "program": "dft", "known_error": "In our tests its isomer shifts missed 27 measured ones by 0.12 mm/s on average, and its splittings were typically a quarter off, and too large for tin(II)."}, "notes": ["The parameters are for atoms at rest. Velocities are for the γ ray of 23.87 keV. The splitting has the sign of eQVzz, for the excited level's tabulated quadrupole moment Q of −132 mb (Stone, IAEA, INDC(NDS)-0833, 2021).", "The hyperfine field rests on the calculated magnetic order, leaves out its orbital and dipolar parts, and isn't given as a value. At Sb in Pd₂MnSb it was 15% too large (Phys. Rev. C 13, OSTI 7362589).", "The isomer shift is against CaSnO₃ or SnO₂, from the density at the nucleus by a straight line that is fitted to the measured shifts of 27 sites. How well it ranks similar crystals hasn't been tested.", "Spin–orbit coupling is left out, which can move the gradients at and beside Sn. In our tests it moved some heavy elements' by next to nothing, and Bi's in Bi₂Se₃ by over half.", "The gradients are those of the magnetic state, whose order, uneven filling of the orbitals or slight distortion can give a site a gradient or an asymmetry that the structure's symmetry forbids."], "caution": "The crystal's structure or ground state is in some doubt; see the notes after the results.", "values": {"sites": {"Sn": {"isomer_shift_mm_per_s": 1.43, "quadrupole_splitting_mm_per_s": -0.23, "Vzz_1e21_V_per_m2": 2.74, "asymmetry": 0, "Vzz_axis": "along c", "contact_hyperfine_field_T": null}}}, "structure": {"cell": {"a": 3.569, "c": 17.721}, "sites": [["Ni", "1a", 0, 0, 0], ["Ni", "2e", 0, 0.5, 0.5], ["Ni", "2g", 0, 0, 0.2056], ["Ni", "2g", 0, 0, 0.402], ["Ni", "4i", 0, 0.5, 0.1085], ["Ni", "4i", 0, 0.5, 0.304], ["Al", "2h", 0.5, 0.5, 0.2062], ["Al", "2h", 0.5, 0.5, 0.4021], ["Sn", "1c", 0.5, 0.5, 0]], "relaxed_in": "r²SCAN", "starting_structure": "a calculated one from the Materials Project"}, "ground_state": {"method": "r²SCAN", "program": "dft", "energy_above_hull_meV_per_atom": 8, "magnetic_order": "ferromagnetic", "kind_of_order_is_decided_in_this_method": false}, "notes_on_the_results": {"notes": ["At Sn the calculation gives a contact hyperfine field of −3.0 T, counted as positive along the crystal's net spin moment.", "By Löwdin's projections, Sn's valence shell holds 1.46 s and 3.01 p electrons, of which the p orbital along the axis of Vzz holds 1.00 electrons, and the two across it 1.01 each on average. These counts move charge from anions to cations, so they compare only between sites with like neighbours, and to about 0.03 electron. In our tests an imbalance of under 0.2 electron followed the gradient poorly. In a few test crystals an s electron was worth about +3.6 mm/s of shift, and a p electron −0.4.", "The remaining notes are on the crystal's structure and ground state.", "The magnetic order is undecided, since the lowest states are too close to rank with confidence. DFT often gives a metal weak moments that the real one lacks, so this one's may not be real."]}, "run_times": {"this_property": ["r²SCAN single point with electric field gradients, 2 runs (20 atoms, spin-polarised): 78 s (900 k-points) and 2.0 min (392 k-points) on 16 vCPUs.", "r²SCAN single point (20 atoms, 968 k-points, spin-polarised): 2.5 min on 16 vCPUs (AMD EPYC).", "Together these used 93 vCPU-minutes."]}}